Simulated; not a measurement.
{"formula": "BaAl2GeS6", "space_group": "P1", "property": "Seebeck coefficient against doping and temperature", "of": {"carriers": "holes"}, "method": {"name": "Boltzmann equation at a constant relaxation time, on HSE06's bands with spin–orbit coupling, as our own script fitted them to its levels and r²SCAN's", "program": "The DFT code and BoltzTraP2 26.3.1", "known_error": "In our only tests with gaps over 1 eV in r²SCAN, on three oxides and TiCoSb, whose gaps reach 2.2 eV, it fell short of all 14 measured coefficients, typically by a third."}, "notes": ["BoltzTraP2 interpolated the bands from 576 k-points that symmetry leaves distinct, and misses further points near the edges by about 1 meV.", "Each mass is that of one parabolic band with as many holes and the same conductivity or Seebeck coefficient.", "The values without an axis are for grains of all orientations side by side. In so low a symmetry the axes are the conductivity's principal ones, which are found anew at each doping and temperature.", "While one sign of carrier conducts, the coefficient depends on how the relaxation time changes with energy, and not on its length. The second set of values has scattering in proportion to the density of states, which in doped crystals missed measurements by more, nearly always falling short, and sometimes had the wrong sign.", "Doping only moves the Fermi level in the static crystal's bands, which is crude at 10²¹ per cm³. Phonon drag and polarons are left out, and whether the crystal can be so doped or so heated isn't calculated.", "The remaining notes are on the crystal's structure and ground state.", "The gap in r²SCAN is typically 20 to 30% too narrow, by our tests."], "caution": "Some of these results are doubtful; see the notes after them.", "structure": {"cell": {"a": 6.237, "b": 6.273, "c": 6.379, "alpha": 99.54, "beta": 102.23, "gamma": 99.3}, "sites": [["Ba", "1a", 0, 0, 0], ["Al", "1a", 0.2039, 0.4771, 0.5888], ["Al", "1a", 0.4669, 0.6142, 0.1742], ["Ge", "1a", 0.6193, 0.1909, 0.4481], ["S", "1a", 0.1377, 0.5661, 0.2599], ["S", "1a", 0.2957, 0.1409, 0.5404], ["S", "1a", 0.4289, 0.7396, 0.8628], ["S", "1a", 0.5686, 0.2819, 0.1229], ["S", "1a", 0.7464, 0.8777, 0.4145], ["S", "1a", 0.8879, 0.4154, 0.7156]], "relaxed_in": "r²SCAN", "starting_structure": "a guess, made by putting other elements into another crystal's structure, and relaxing or resizing it with learned potentials"}, "values": {"net_doping_per_cm3": [1e+18, 1e+19, 1e+20, 1e+21], "seebeck_coefficient_microvolt_per_K": {"300 K": [647, 450, 262, 113], "600 K": [747, 549, 352, 164], "900 K": [786, 588, 390, 193]}, "seebeck_coefficient_with_scattering_by_density_of_states_microvolt_per_K": {"300 K": [540, 343, 160, 47], "600 K": [666, 468, 274, 107], "900 K": [730, 531, 335, 150]}, "seebeck_coefficient_by_axis_microvolt_per_K": {"best conducting": {"300 K": [653, 456, 268, 117], "600 K": [749, 551, 354, 162], "900 K": [780, 582, 384, 185]}, "second": {"300 K": [633, 436, 248, 100], "600 K": [743, 545, 351, 176], "900 K": [805, 606, 409, 216]}, "third": {"300 K": [646, 449, 262, 113], "600 K": [746, 548, 350, 153], "900 K": [782, 583, 386, 193]}}, "conductivity_over_relaxation_time_1e18_per_ohm_m_s": {"300 K": [0.015, 0.14, 1.4, 11], "600 K": [0.0098, 0.098, 0.96, 8.4], "900 K": [0.0074, 0.074, 0.73, 6.6]}, "conductivity_over_relaxation_time_by_axis_1e18_per_ohm_m_s": {"best conducting": {"300 K": [0.025, 0.25, 2.4, 19], "600 K": [0.018, 0.18, 1.7, 15], "900 K": [0.013, 0.13, 1.3, 12]}, "second": {"300 K": [0.01, 0.1, 0.96, 6.9], "600 K": [0.0062, 0.062, 0.61, 5.3], "900 K": [0.0049, 0.049, 0.49, 4.5]}, "third": {"300 K": [0.0083, 0.082, 0.78, 5.8], "600 K": [0.0057, 0.057, 0.55, 4.5], "900 K": [0.0042, 0.042, 0.41, 3.6]}}, "fermi_level_below_the_valence_band_top_eV": {"300 K": [-0.12, -0.06, 0.0, 0.09], "600 K": [-0.32, -0.2, -0.08, 0.05], "900 K": [-0.55, -0.37, -0.19, 0.01]}, "conductivity_mass_in_electron_masses": {"300 K": [1.9, 1.9, 2.0, 2.6], "600 K": [2.9, 2.9, 2.9, 3.4], "900 K": [3.8, 3.8, 3.8, 4.3]}, "seebeck_mass_in_electron_masses": {"300 K": [3.3, 3.3, 3.5, 4.2], "600 K": [3.6, 3.6, 3.6, 3.5], "900 K": [3.2, 3.2, 3.2, 3.0]}, "highest_power_factor_over_relaxation_time_1e10_W_per_m_K2_s": {"300 K": 14, "600 K": 23, "900 K": 25}, "doping_at_that_power_factor_per_cm3": {"300 K": 6e+20, "600 K": 8e+20, "900 K": 1e+21}, "seebeck_coefficient_at_that_power_factor_microvolt_per_K": {"300 K": 140, "600 K": 179, "900 K": 193}, "gap_of_these_bands_eV": 3.87}, "ground_state": {"method": "r²SCAN", "program": "dft", "energy_above_hull_meV_per_atom": 6, "magnetic_order": "none"}, "notes_on_the_results": {"notes": ["The bands are r²SCAN's, corrected by a fit to HSE06's own levels at 56 k-points. Near the edges the fit misses a point that is left out of it by about 8 meV, on average.", "The bands have a gap of 3.87 eV, against a gap of 3.23 eV in r²SCAN with spin–orbit coupling.", "Within 0.3 eV of their top, the valence bands have maxima at a point near k = (0.3, 0.28, 0.22) (2 valleys), at the zone-boundary point k = (0.5, 0, 0) (one valley, 0.20 eV lower), at a point near k = (0.17, 0.07, 0.38) (2 valleys, 0.28 eV lower) and at Γ (one valley, 0.28 eV lower). Here k is in the reciprocal axes of the conventional cell. Valleys with a barrier of under 15 meV between them count as one.", "The highest power factor is sought among the dopings of 10¹⁷ to 10²¹ per cm³ that give the coefficient the carriers' own sign, and leave the Fermi level within 0.5 eV of the gap. At 900 K it is still rising at one of those limits."]}, "run_times": {"this_property": ["r²SCAN+SOC single point with band energies, 7 runs (10 atoms, 48 k-points): from 9 s (bands at 14 k-points) to 54 s (bands at 152 k-points) on 16 vCPUs, summing to 4.1 min.", "Gaussian-process model of a hybrid's correction to the bands, 3 runs: 3 to 7 s each on 4 vCPUs (AMD EPYC), summing to 14 s.", "HSE06+SOC single point with band energies, 2 runs (10 atoms, 3×3×3 k-mesh, light settings): 2.9 min (bands at 19 k-points) and 3.2 min (bands at 23 k-points) on 16 vCPUs (Intel Xeon).", "BoltzTraP2, band interpolation and Boltzmann transport (10 atoms, 20 bands, 576 irreducible k-points): 11 s on 4 vCPUs (AMD EPYC).", "BoltzTraP2, band interpolation and search for valleys (10 atoms, 20 bands, 576 irreducible k-points): 6 s on 4 vCPUs (AMD EPYC).", "Together these used 2.8 vCPU-hours."]}}